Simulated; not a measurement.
{"formula": "CsTlGa2Br8", "space_group": "R-3", "property": "band gap", "method": {"name": "HSE06, without phonons or spin–orbit coupling, but for the values that name the coupling", "program": "dft"}, "notes": ["HSE06's band edges were sought on its k-mesh, at points where the ground state's bands lie at or near their edges, and where its own levels pointed to a narrower gap. So a place that symmetry doesn't fix is usually taken from those bands, and is only rough.", "The change that spin–orbit coupling makes to the gap is from HSE06 made self-consistent with it.", "In our tests on five halides of Tl or Pb, HSE06's gap with the coupling was 0.4 to 1.0 eV narrower than the measured one.", "Coordinates of k are in the reciprocal axes of the conventional cell."], "values": {"band_gap_eV": 4.38, "gap_type": "indirect", "valence_top_at": "near k = (0.12, 0.12, 0.07)", "conduction_bottom_at": "zone-boundary point k = (0, 0, 1.5)", "least_direct_gap_eV": 4.54, "least_direct_gap_at": "zone-boundary point k = (0, 0, 1.5)", "band_gap_with_spin_orbit_eV": 4.26, "least_direct_gap_with_spin_orbit_eV": 4.41}, "structure": {"cell": {"a": 7.029, "c": 29.467}, "sites": [["Cs", "3a", 0, 0, 0], ["Tl", "3b", 0, 0, 0.5], ["Ga", "6c", 0, 0, 0.2567], ["Br", "6c", 0, 0, 0.3359], ["Br", "18f", -0.0054, 0.3871, 0.4368]], "relaxed_in": "r²SCAN+rVV10", "starting_structure": "a calculated one from the Alexandria database"}, "ground_state": {"method": "r²SCAN+rVV10", "program": "dft", "energy_above_hull_meV_per_atom": 11, "band_gap_eV": 3.75, "band_gap_with_spin_orbit_eV": 3.64, "magnetic_order": "none"}, "notes_on_the_results": {"on_the_method": {"known_error": "In our tests on ten ionic halides to which it gave 4 to 6 eV, HSE06 was 1.1 to 2.6 eV narrower than the measured band gap."}}, "run_times": {"this_property": ["HSE06 single point with band energies, 2 runs (12 atoms, 16 k-points): 10 s (bands at 4 k-points) and 13 s (bands at 2 k-points) on 16 vCPUs (AMD EPYC).", "HSE06+SOC single point with band energies (12 atoms, 16 k-points, bands at 2 k-points): 75 s on 16 vCPUs (AMD EPYC).", "Together these used 26 vCPU-minutes."]}}